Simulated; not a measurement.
{"formula": "K3PrHo2Te6", "space_group": "C2/m", "property": "band gap", "method": {"name": "HSE06, without phonons or spin–orbit coupling, but for the values that name the coupling", "program": "our DFT code", "known_error": "In our tests on six semiconductors with 4f electrons in the core, HSE06's gap was narrower than the measured one, mostly an edge of absorption, by 0.35 eV on average and by up to 0.6."}, "notes": ["HSE06's band edges were sought on its k-mesh, at points where the ground state's bands lie at or near their edges, and where its own levels pointed to a narrower gap. So a place that symmetry doesn't fix is usually taken from those bands, and is only rough.", "Real 4f levels can lie within the gap, and absorb light below it.", "Coordinates of k are in the reciprocal axes of the conventional cell.", "The remaining notes are on the crystal's structure and ground state.", "Pr and Ho are calculated as trivalent, with their 4f electrons held in the core, so those moments and levels are left out. Their PAW files are pslibrary's, regenerated with an added f projector that was set by agreement with VASP.", "The ground state's values with spin–orbit coupling are our DFT code's without it, plus the changes that VASP finds in r²SCAN, since our DFT code can't add it with our PAW files that hold 4f electrons in the core."], "caution": "The crystal's structure or ground state is in some doubt; see the notes after the results.", "values": {"band_gap_eV": 1.9, "gap_type": "indirect", "valence_top_at": "Γ", "conduction_bottom_at": "zone-boundary point k = (0, 1, 0)", "least_direct_gap_eV": 2.54, "least_direct_gap_at": "near k = (0, 0.84, 0)", "band_gap_with_spin_orbit_eV": 1.6, "least_direct_gap_with_spin_orbit_eV": 2.41}, "structure": {"cell": {"a": 7.787, "b": 13.49, "c": 8.511, "beta": 107.78}, "sites": [["K", "2a", 0, 0, 0], ["K", "4g", 0, 0.3368, 0], ["Pr", "2d", 0, 0.5, 0.5], ["Ho", "4h", 0, 0.1672, 0.5], ["Te", "4i", 0.2269, 0, 0.7125], ["Te", "8j", 0.2434, 0.3281, 0.7139]], "relaxed_in": "r²SCAN+rVV10", "starting_structure": "a calculated one from the Alexandria database"}, "ground_state": {"method": "r²SCAN+rVV10", "program": "our DFT code", "energy_above_hull_meV_per_atom": 4, "band_gap_eV": 1.54, "band_gap_with_spin_orbit_eV": 1.24, "magnetic_order_without_4f_moments": "none"}, "notes_on_the_results": {"notes": ["The gap with spin–orbit coupling is HSE06's, less the 0.30 eV that the coupling takes from the gap in VASP's r²SCAN on this structure. That is only an estimate, and may be too wide, since VASP's band edges weren't searched for. The least direct gap with it is estimated in the same way. The coupling can't be added in our DFT code, since our PAW files with 4f electrons in the core are only scalar-relativistic.", "The remaining notes are on the crystal's structure and ground state.", "The ground state's band edges weren't searched for again with spin–orbit coupling, so its gap with that may be too wide."]}, "run_times": {"this_property": ["Our DFT code, HSE06 single point with band energies (12 atoms, 3×3×3 k-mesh, bands at 8 k-points): 2.4 min on 16 vCPUs (AMD EPYC)."]}}